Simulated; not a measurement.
{"formula": "ZrTaIr2", "space_group": "Pmma", "property": "Bader charges", "method": {"name": "r²SCAN, with Bader's analysis of the density", "program": "our DFT code", "known_error": "In our tests on over 100 crystals, our DFT code's and VASP's mean charges of an element differed by 0.01 e in the median, and by about 0.3 e at most, in perchlorates, where our DFT code's match a calculation with all the electrons."}, "notes": ["A Bader charge is not an oxidation state: in a salt it's usually smaller, and in an alloy it also counts how the atoms share the space.", "Our own script averages the atoms' charges, and gives any maximum of the density on a bond between two like atoms of a non-metal or metalloid to those atoms.", "Electrons between the atoms, as in an electride, count as an atom's unless the density has a maximum there.", "The values leave out spin–orbit coupling."], "structure": {"cell": {"a": 6.875, "b": 2.934, "c": 6.737}, "sites": [["Zr", "2e", 0.25, 0, 0.004], ["Ta", "2e", 0.25, 0, 0.4567], ["Ir", "4j", 0.0363, 0.5, 0.7225]], "relaxed_in": "r²SCAN", "starting_structure": "a calculated one from the Alexandria database"}, "values": {"mean_charges_e": {"Zr": 1.58, "Ta": 1.5, "Ir": -1.54}, "mean_basin_volumes_Å3": {"Zr": 13.3, "Ta": 12.4, "Ir": 21.1}}, "ground_state": {"method": "r²SCAN", "program": "our DFT code", "energy_above_hull_meV_per_atom": 84, "magnetic_order": "none"}, "run_times": {"this_property": ["Our DFT code, r²SCAN single point with Bader charges (8 atoms, 600 k-points): 59 s on 4 vCPUs (Intel Xeon)."]}}